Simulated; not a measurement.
{"formula": "MgNbIr2", "space_group": "P4/mmm", "property": "electric field gradients and quadrupole couplings", "method": {"name": "r²SCAN", "program": "dft", "known_error": "These runs use's own PAW data, which differ from the ground state's."}, "notes": ["The gradients are for atoms at rest. Vzz is the tensor's principal value of largest size. A coupling is the size of eQVzz/h, for the isotope's tabulated quadrupole moment Q (Stone, IAEA, INDC(NDS)-0833, 2021).", "Spin–orbit coupling is left out, which can move the gradients at and beside Ir. In our tests it moved some heavy elements' by next to nothing, and Bi's in Bi₂Se₃ by over half."], "caution": "Some of these results are doubtful; see the notes after them.", "structure": {"cell": {"a": 3.002, "c": 6.902}, "sites": [["Mg", "1a", 0, 0, 0], ["Nb", "1b", 0, 0, 0.5], ["Ir", "2h", 0.5, 0.5, 0.2526]], "relaxed_in": "r²SCAN", "starting_structure": "a calculated one from the Alexandria database"}, "values": {"sites": {"Mg": {"Vzz_1e21_V_per_m2": -0.15, "asymmetry": 0.0, "isotope": "25Mg", "quadrupole_coupling_size_MHz": 0.737, "highest_NQR_line_MHz": 0.221}, "Nb": {"Vzz_1e21_V_per_m2": -0.9, "asymmetry": 0.0, "isotope": "93Nb", "quadrupole_coupling_size_MHz": 6.95, "highest_NQR_line_MHz": 1.16}, "Ir": {"Vzz_1e21_V_per_m2": 12.1, "asymmetry": 0.0, "Vzz_axis": "along c", "isotope": "191Ir", "quadrupole_coupling_size_MHz": 239, "highest_NQR_line_MHz": 120}}}, "ground_state": {"method": "r²SCAN", "program": "dft", "energy_above_hull_meV_per_atom": 38, "magnetic_order": "none"}, "notes_on_the_results": {"notes": ["By Löwdin's projections in the DFT code, Ir's d orbitals hold 8.17 electrons, and dxy + dx²−y² − (dxz + dyz)/2 − dz² is −0.10, with z along the axis of Vzz. These counts move charge from anions to cations, so they compare only between sites with like neighbours, and to about 0.03 electron. A positive imbalance makes Vzz more positive, but uneven p orbitals, which aren't counted, often outweigh it.", "The gradient at Ir is less sure than the known error says.", "At Mg and Nb, a coarser mesh of k-points may change the gradient by up to a quarter, or by 0.04 × 10²¹ V/m² where it is small."]}, "run_times": {"this_property": ["r²SCAN single point with electric field gradients (4 atoms, 15,884 k-points): 57 s on 4 vCPUs (Intel Xeon).", "r²SCAN single point with electric field gradients on a coarser k-mesh as a check (4 atoms, 6,272 k-points): 60 s on 4 vCPUs (Intel Xeon).", "r²SCAN single point (4 atoms, 3,388 k-points): 18 s on 4 vCPUs (AMD EPYC).", "Together these used 9.0 vCPU-minutes."]}}